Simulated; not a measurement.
{"formula": "Ba2HfSeS3", "space_group": "Immm", "property": "band gap", "method": {"name": "HSE06, without phonons or spin–orbit coupling, but for the values that name the coupling", "program": "dft", "known_error": "In our tests on 150 semiconductors to which it gave 1 to 4 eV, HSE06 missed the measured gap by 0.3 eV on average, and was up to about 1 eV too narrow in ionic ones."}, "notes": ["The change that spin–orbit coupling makes to the gap is from HSE06 made self-consistent with it.", "Coordinates of k are in the reciprocal axes of the conventional cell."], "values": {"band_gap_eV": 1.52, "gap_type": "indirect", "valence_top_at": "zone-boundary point k = (0.5, 0.5, 0)", "conduction_bottom_at": "Γ", "least_direct_gap_eV": 1.63, "least_direct_gap_at": "Γ", "band_gap_with_spin_orbit_eV": 1.48, "least_direct_gap_with_spin_orbit_eV": 1.55}, "structure": {"cell": {"a": 4.929, "b": 5.123, "c": 15.747}, "sites": [["Ba", "4i", 0, 0, 0.3562], ["Hf", "2a", 0, 0, 0], ["Se", "2d", 0.5, 0, 0.5], ["S", "2b", 0, 0.5, 0.5], ["S", "4i", 0, 0, 0.1624]], "relaxed_in": "r²SCAN+rVV10", "starting_structure": "a calculated one from the Alexandria database"}, "ground_state": {"method": "r²SCAN+rVV10", "program": "dft", "energy_above_hull_meV_per_atom": 79, "band_gap_eV": 1.07, "band_gap_with_spin_orbit_eV": 1.04, "magnetic_order": "none"}, "run_times": {"this_property": ["HSE06 single point with band energies (7 atoms, 72 k-points, bands at 3 k-points): 16 s on 16 vCPUs (AMD EPYC).", "HSE06 single point (7 atoms, 32 k-points): 8 s on 16 vCPUs (AMD EPYC).", "HSE06+SOC single point (7 atoms, 32 k-points): 50 s on 16 vCPUs (AMD EPYC).", "Together these used 20 vCPU-minutes."]}}